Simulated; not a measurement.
{"formula": "Mg2CdS3", "space_group": "Fdd2", "property": "point defect", "of": {"defect": "Cd on Mg's site", "site": ["Mg", "8a", 0, 0, 0.4994]}, "method": {"name": "r²SCAN supercell at one k-point, searched from several starting structures in PBEsol, corrected for its size, and set against HSE06's band edges", "program": "VASP 6.6.1, with our DFT code for the band edges and the permittivity, and pydefect 0.10.1 for the correction", "known_error": "This sort of defect wasn't checked systematically, but donors' levels deeper than 0.1 eV were 0.4 eV from measured ones on average, and anion vacancies' 0.6 eV, and localised holes were up to 0.8 eV too deep; formation energies were 0.5 eV off for Schottky and Frenkel pairs, nearly all in halides, and a like calculation of neutral oxygen vacancies was 0.8 eV off."}, "notes": ["The remaining notes are on the crystal's structure and ground state.", "The gap in r²SCAN is typically 20 to 30% too narrow, by our tests."], "caution": "Some of these results are doubtful; see the notes after them.", "values": {"host_band_gap_eV": 3.57, "stable_charges": [1, 0], "transition_levels": [{"charges": "+1/0", "above_valence_band_eV": 0.05, "below_conduction_band_eV": 3.53}], "formation_energy_with_fermi_level_at_valence_band_top_eV": {"+2": 0.14, "+1": -0.06, "0": -0.01}, "formation_energy_with_fermi_level_in_mid_gap_eV": -0.01, "growth_for_these_energies": {"favours_the_defect": "most", "chemical_potentials_from_elements_at_0_K_eV": {"Cd": -1.62, "Mg": -3.35}, "in_equilibrium_with": ["the phases into which the crystal would decompose, in its place", "solid CdS from the Materials Project", "solid MgS from the Materials Project"]}, "unpaired_electrons": {"+1": 1, "0": 0}}, "structure": {"cell": {"a": 8.102, "b": 24.308, "c": 11.464}, "sites": [["Mg", "8a", 0, 0, 0], ["Mg", "8a", 0, 0, 0.4994], ["Mg", "16b", 0.0008, 0.166, 0.4989], ["Cd", "16b", 0.0007, 0.3319, 0.4992], ["S", "16b", 0.0003, 0.2464, 0.3703], ["S", "16b", 0.0077, 0.0814, 0.8751], ["S", "16b", 0.0073, 0.4171, 0.8775]], "relaxed_in": "r²SCAN", "starting_structure": "a calculated one from the Alexandria database"}, "ground_state": {"method": "r²SCAN", "program": "our DFT code", "energy_above_hull_meV_per_atom": 21, "magnetic_order": "none"}, "notes_on_the_results": {"notes": ["Charges from +2 to −2 were calculated, in a supercell of 72 atoms whose images lie 11.5 Å apart. There, at one mean-value k-point, away from Γ, VASP relaxed 18 defect structures with PBEsol, and then, with r²SCAN, the best at each charge that the defect held. A relaxation stops, often at its first step in the second functional, once it is predicted to gain under 4 meV more in the first or 8 meV in the second, and that gain is counted. One that runs out of steps may have up to 50 meV left. The size correction (after Kumagai and Oba) uses a static permittivity of 7.0 to 7.1 by axis. Of three sites it is on the one that is lowest at a charge of 0, by 0.00 and 0.01 eV in PBEsol. Its other charges were started only there, and on another site its levels may differ.", "Aligned by the mean electrostatic potential, HSE06's valence-band top lies 0.42 eV below r²SCAN's, and its conduction-band bottom 0.08 eV above r²SCAN's, whose gap is 3.07 eV with the supercell's settings. Unless it is said below, a deep level stays put while those edges move, so its depth changes by that edge's shift.", "At the level (+1/0) the hole is localised on a single S (one with 2 Cd and 2 Mg neighbours), though it is at the point of spreading. Its energy is taken from the orbital that it empties, in the distorted cell with that orbital filled, since r²SCAN would spread it out, and moves with the valence-band top from r²SCAN to HSE06. In our tests holes that spread this far over their neighbours came out 0.2 to 0.3 eV too deep in a cell of the usual size.", "At a charge of 0, it has 4 S at 2.56 Å, where Mg had 4 S at 2.46 Å. At a charge of +1 the defect has the localised hole. 45% of its orbital is on one S, with 9% on another S nearby. The first S's 2 bonds to Mg, of 2.44 Å, lengthen by 0.06 Å, and its 2 bonds to Cd, of 2.55 Å, lengthen by between 0.04 and 0.33 Å.", "At a charge of +2 it or the atoms near it can rearrange, but the best such structure that was found misses being stable by 0.20 eV where it comes nearest: it has 4 S at 2.43 to 2.69 Å, where Mg had 4 S at 2.46 Å, and lies 0.6 Å off the site, and 2 S atoms have moved 0.9 to 1.1 Å off their sites, and two S have formed a bond of 2.13 Å.", "These energies put the crystal 21 meV per atom above its competing phases of other formulas, which is within the functional's error, so it is taken as level with them, which narrows the chemical potentials' range or fixes them.", "These further numbers aren't settled. The distortion that traps the hole costs 0.47 eV, so that its light would peak at 3.05 eV.", "With the Fermi level less than 0.06 eV above the valence-band top its energy is below zero, so it would form until it had pushed the Fermi level back. When neutral it costs about nothing, so it mixes freely with the host.", "At a charge of +1 the hole is no deeper than so loose a carrier can come out too deep, so it may not be localised at all. The level (+1/0) lies so near the valence-band top that the charge +1 may not be stable. An electron that might trap itself beside it wasn't sought. Only the nearest neighbours are listed, so longer bonds may be left out. HSE06 often makes so wide a gap too narrow, by a few tenths of an eV or, in the widest, by over 2 eV, so levels may lie further from one edge or both than is given, and one just inside the true gap may be missed. The edges' error also passes into the formation energies of charged states, and of those with a shallow or localised carrier."]}, "run_times": {"this_property": ["Our DFT code, r²SCAN single point (24 atoms, 25 k-points): 18 s on 4 vCPUs (Intel Xeon 6975P-C).", "Our DFT code, HSE06 single point (24 atoms, 15 k-points): 1.9 min on 16 vCPUs (Intel Xeon).", "Our DFT code, r²SCAN single point with band energies (24 atoms, 32 k-points, bands at 4 k-points): 29 s on 4 vCPUs (Intel Xeon 6975P-C).", "Our DFT code, r²SCAN DFPT Γ-point phonons, permittivity and Born charges with their ground state (24 atoms, 25 k-points, further k-points of its own for the field's response): 98 s on 16 vCPUs (AMD EPYC).", "pydefect, finite-size charge corrections, 16 runs: 2 to 5 s each on 4 vCPUs (AMD EPYC), summing to 39 s.", "Its runs, timed or not, include those on the perfect crystal, and any on an element, but not those behind its hull of competing phases."]}}